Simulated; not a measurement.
{"step": "Al(CH3CH(CH2)CH3)(CH3)* → Al(CH3CH(CH2)CH3)* + CH3*", "abbreviations": {"CH3CH(CH2)CH3": "isobutyl, C4H9"}, "face": "γ-TiAl(110)", "about": "Part of a network of reactions for the thermal atomic layer deposition of TiAl on itself. The slab was cut from the crystal at rev-vdW-DF2's lattice (a = 2.808, c = 4.064 Å), and is 8.4 Å thick, with its lowest 57% of atoms held and Al outermost. Its indices are those of the usual four-atom cell, whose a is √2 times that one. In rev-vdW-DF2 it had the lowest surface energy, by only 1 to 3%, of 8 endings of 5 low-index faces that aren't polar, each in its smallest cell, at chemical potentials midway between those of the film's equilibria with its two neighbouring solids. In rev-vdW-DF2's tests of this slab with Cl, CO and an adatom, a finer k-mesh than the energies' moved an energy of adsorption by up to 0.02 eV (1.3%), a wider cell (where the site was the same) by 0.02 eV (1.4%), and more held layers by 0.09 eV (6.0%), where the percentages are of those energies' mean size. The film is taken to be this form of the crystal, though it may grow in another, or be amorphous. The clean slab has no moment in rev-vdW-DF2, but r²SCAN+rVV10 has a magnetic state that is 5 meV an atom lower, which isn't used.", "method": "Plane-wave PAW DFT in our DFT code. rev-vdW-DF2 made the structures and vibrations, from starts that learned potentials proposed, and r²SCAN+rVV10, optB88-vdW and RPBE are single points on those structures. optB88-vdW is close kin to rev-vdW-DF2, so their agreement shows little, and RPBE has no dispersion, so it binds large fragments too weakly. A star marks what is adsorbed. Each fragment is alone in its cell on a clean face, where a film that grows is crowded and rough. Energies are electronic, with no zero-point energy unless they say so. The slab is Al48Ti36, with its lowest 48 atoms held, in a cell of 1.37 nm² by 27.5 Å, with a dipole correction. Its k-mesh is 2×2 shifted for structures and 3×3 for energies, which are extrapolated from a Gaussian smearing of 0.2 eV. Each energy had a search for lower electronic states. rev-vdW-DF2's also tested for a magnet, and the other methods have spin only where it found one. Wavenumbers are with the slab held still, so by the reduced mass the stretch of a bond to one of its atoms is too low, by up to about half where that atom is much the lighter. Reactants and products are each at their lowest found, and apart, from runs that aren't among those timed here. Atoms count as bonded within 1.22 times the sum of their covalent radii plus 0.1 Å, and hollows of different stacking aren't told apart.", "search": "The learned potential PET-MAD began 18 scans and 40 guesses with the bonds half made, and refined the lowest, which it also tried at 24 other places. Another learned potential climbed from 32 copies of the lowest tops. DFT tried 3 of the lowest paths, and a lower one may exist. Moves between sites and conformers are taken to be faster than the step. One calculator jumped between all these structures, which is the likely cause of any warning on its trajectory's energy.", "known_errors": ["Against 15 barriers of small molecules on Ru, Rh, Ir and NiAl, derived from measurements (three are those of functionals that match molecular beams, one of them RPBE), the mean absolute error was 0.41 eV (46% of the mean size) in rev-vdW-DF2, 0.50 (55%) in r²SCAN+rVV10, 0.35 (39%) in optB88-vdW and 0.16 (18%) in RPBE. On average rev-vdW-DF2 put the 7 from the gas 0.56 eV (77%) too low, the 5 splittings on the surface 0.29 eV (31%) too low and the 3 recombinations 0.28 eV (22%) too high. In rev-vdW-DF2, 29 differences between them of over 0.2 eV (0.87 on average) were 58% off, and 86% had the right sign. So rev-vdW-DF2 missed our pass mark (0.2 eV and 25%, with differences under 50% off and 85% right in sign). RPBE met it. Trends between faces are barely tested. No measured case had a halogen, a precursor or a large ligand, or was on Mo or a silicide.", "In all 26 whole reactions that were checked against tabulated enthalpies (of metal halides, carbonyls and RuO₄), all four methods put the way from the gaseous precursor to the film too far uphill, by a mean 1.6 to 1.9 eV a molecule (47% to 57% of the mean size). Their spread doesn't show this error, and how it's shared among the steps is unknown.", "A random 162 steps were searched again on PET-MAD alone, about three times as hard and from another seed. In rev-vdW-DF2 its top was over 0.1 eV lower (about 14% of a typical barrier) in 24, and that much higher in 11. Only 10 of the lower ones were converged saddles that lead to the products, and those were at most 0.5 eV lower.", "As a test of the program alone, VASP made r²SCAN+rVV10 single points on the same structures for 1099 steps of smaller fragments without spin. Its barriers differed from our DFT code's by a mean 0.004 eV (0.6% of their mean size), and by at most 0.03."], "outcome": "The top is a saddle that was converged on DFT's forces, with a negative curvature along its mode. DFT relaxations from its two sides gave the structures before and after it. Those could stop at 0.05 eV/Å, so either may be a shelf and no true minimum.", "top_above_the_reactants_eV": {"rev-vdW-DF2": 0.06, "r²SCAN+rVV10": 0.06, "optB88-vdW": 0.06, "RPBE": -0.03, "range": "0.09 eV, of values near zero (0.00 eV without RPBE)"}, "reaction_energy_eV": {"rev-vdW-DF2": -0.04, "r²SCAN+rVV10": 0.02, "optB88-vdW": -0.07, "RPBE": -0.2, "range": "0.22 eV, of values near zero (0.09 eV without RPBE)", "signs": "too near zero to tell"}, "rates": {"about": "By transition-state theory, at kT/h over the highest in free energy of the top and the two sides, with no tunnelling, diffusion or count of equivalent paths. Where two fragments meet, a constant is per site, and is to be multiplied by both coverages. The adsorbate's atoms vibrate harmonically on a rigid slab, with imaginary modes and those under 50 cm⁻¹ raised to that, which understates the entropy of what is loosely bound.", "°C": [200, 300, 400], "forward": {"rev-vdW-DF2_zero_point_change_to_the_top_eV": 0.0, "rev-vdW-DF2_prefactor_over_the_top_at_300_°C_per_s": "3.0e+12", "log10_rate_constant_per_s": {"rev-vdW-DF2": [11.7, 11.9, 12.0], "r²SCAN+rVV10": [11.8, 11.9, 12.0], "optB88-vdW": [11.8, 11.9, 12.0], "RPBE": [12.7, 12.7, 12.7], "range": [1.0, 0.8, 0.7], "range_without_RPBE": [0.1, 0.0, 0.0]}}, "backward": {"rev-vdW-DF2_zero_point_change_to_the_top_eV": 0.01, "rev-vdW-DF2_prefactor_over_the_top_at_300_°C_per_s": "2.8e+11", "log10_rate_constant_per_s": {"rev-vdW-DF2": [10.3, 10.5, 10.7], "r²SCAN+rVV10": [11.0, 11.1, 11.1], "optB88-vdW": [10.0, 10.3, 10.4], "RPBE": [9.6, 9.9, 10.1], "range": [1.4, 1.2, 1.0], "range_without_RPBE": [1.0, 0.8, 0.7]}}}, "in_rev-vdW-DF2": {"apart": {"Al(CH3CH(CH2)CH3)(CH3)*": "Al to 3 Al and 1 Ti; C to 1 Al", "Al(CH3CH(CH2)CH3)*": "Al to 4 Al and 1 Ti", "CH3*": "C to 1 Al"}, "along_the_path": {"before": {"eV_against_the_top_on_the_structures_mesh": 0.0, "parting_Al1–C15_Å": 2.28, "bonded": "Al to 4 Al and 1 Ti; C to 1 Al"}, "top": {"eV_against_the_top_on_the_structures_mesh": 0.0, "parting_Al1–C15_Å": 2.4, "bonded": "Al to 4 Al and 1 Ti; C to 1 Al"}, "after": {"eV_against_the_top_on_the_structures_mesh": -0.1, "parting_Al1–C15_Å": 3.35, "bonded": "Al to 4 Al and 1 Ti; C to 1 Al"}}, "at_the_top": {"bonds_to_the_slab_Å": {"Al1–Al(s)": [2.62, 2.87, 2.89, 3.1], "Al1–Ti(s)": [2.64], "C15–Al(s)": [2.12]}, "own_bonds_Å": {"Al1–C2": 1.99, "C2–C5": 1.54, "C5–C7": 1.53, "C5–C11": 1.53, "Al1–C15": 2.4}, "bader_charge_e": -0.67, "bader_charges_e": {"Al1": 0.86, "C2": -0.66, "C5": 0.09, "C7": 0.01, "C11": 0.03, "C15": -0.84}, "work_function_eV": {"clean": 4.29, "with_it": 4.09}, "d_band_centre_of_the_bonded_atoms_when_clean_eV": 1.13, "largest_move_of_a_slab_atom_Å": 0.28, "wavenumbers_cm-1": "1i 35 40 65 106 117 126 143 191 209 234 241 271 348 378 396 412 519 610 632 646 807 899 929 942 987 1048 1144 1153 1173 1187 1300 1307 1345 1363 1377 1387 1391 1427 1438 1449 1451 2864 2898 2902 2904 2917 2929 2956 2960 2989 2993 2994 3004", "structure_Å": "Al1 0.00 0.00 1.33; C2 -0.66 0.65 3.10; H3 0.10 1.37 3.46; H4 -1.55 1.26 2.87; C5 -1.01 -0.34 4.22; H6 -0.10 -0.88 4.51; C7 -2.05 -1.37 3.75; H8 -2.97 -0.87 3.40; H9 -2.33 -2.05 4.57; H10 -1.67 -1.98 2.92; C11 -1.52 0.40 5.46; H12 -1.74 -0.29 6.28; H13 -0.78 1.13 5.82; H14 -2.45 0.95 5.23; C15 1.81 -1.22 2.32; H16 2.75 -1.80 2.37; H17 1.99 -0.34 2.95; H18 1.06 -1.86 2.80; Ti(s) -0.14 0.21 -1.30; Al(s) -2.28 -1.18 -0.01; Al(s) 2.04 -1.20 0.21; Al(s) -2.27 1.60 -0.04; Al(s) 1.93 1.63 -0.04"}}, "run_times": ["a search for a fragment's poses with the learned potential PET-MAD (102 atoms): 1,033 s on 16 vCPUs (Intel Xeon).", "a search for a step's saddles with the learned potential PET-MAD (102 atoms): 1,350 s on 16 vCPUs (AMD EPYC).", "rev-vdW-DF2 search for a saddle and its ends in our DFT code, with the learned potential PET-MAD choosing the steps, 2 runs (102 atoms): 551 to 1,847 s each on 16 vCPUs (Intel Xeon).", "rev-vdW-DF2 relaxation of a slab in our DFT code (84 atoms): 24 s on 16 vCPUs (AMD EPYC).", "rev-vdW-DF2 single point on a slab in our DFT code, with a search for lower electronic states, 3 runs (84 to 102 atoms): 22 to 374 s each on 16 vCPUs (AMD EPYC).", "r²SCAN+rVV10 single point on a slab in our DFT code, with a search for lower electronic states, 2 runs (84 to 102 atoms): 122 to 411 s each on 16 vCPUs (AMD EPYC, Intel Xeon).", "optB88-vdW single point on a slab in our DFT code, with a search for lower electronic states, 2 runs (84 to 102 atoms): 37 to 51 s each on 16 vCPUs (AMD EPYC).", "RPBE single point on a slab in our DFT code, with a search for lower electronic states, 2 runs (84 to 102 atoms): 27 to 106 s each on 16 vCPUs (AMD EPYC, Intel Xeon).", "searches for saddles and their ends with a learned potential, and not DFT (102 atoms): 20 s on one shared H100.", "rev-vdW-DF2 force constants of an adsorbate by finite differences in our DFT code, 3 runs (102 atoms): 627 to 807 s each on 16 vCPUs (AMD EPYC)."]}